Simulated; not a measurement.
{"step": "MoCp2Cl2* + Si* → MoCp2Cl* + SiCl*", "abbreviations": {"Cp": "cyclopentadienyl, C5H5"}, "face": "Mo(110)", "about": "Part of a network of reactions for the thermal atomic layer deposition of Mo on itself. The slab was cut from the crystal at rev-vdW-DF2's lattice (a = 3.149 Å), and is 6.7 Å thick, with its lowest 50% of atoms held. In rev-vdW-DF2's tests of this slab with Cl, CO and an adatom, a finer k-mesh than the energies' moved an energy of adsorption by up to 0.03 eV (1.5%), a wider cell (where the site was the same) by 0.02 eV (0.8%), and more held layers by 0.02 eV (0.9%), where the percentages are of those energies' mean size. ", "method": "Plane-wave PAW DFT in our DFT code. rev-vdW-DF2 made the structures and vibrations, from starts that learned potentials proposed, and r²SCAN+rVV10, optB88-vdW and RPBE are single points on those structures. optB88-vdW is close kin to rev-vdW-DF2, so their agreement shows little, and RPBE has no dispersion, so it binds large fragments too weakly. A star marks what is adsorbed. Each fragment is alone in its cell on a clean face, where a film that grows is crowded and rough. Energies are electronic, with no zero-point energy unless they say so. The slab is Mo100, with its lowest 50 atoms held, in a cell of 1.75 nm² by 27.5 Å, with a dipole correction. Its k-mesh is 2×2 shifted for structures and 3×3 for energies, which are extrapolated from a Gaussian smearing of 0.2 eV. Each energy had a search for lower electronic states. rev-vdW-DF2's also tested for a magnet, and the other methods have spin only where it found one. Wavenumbers are with the slab held still, so by the reduced mass the stretch of a bond to one of its atoms is too low, by up to about half where that atom is much the lighter. Reactants and products are each at their lowest found, and apart, from runs that aren't among those timed here. For a metal complex that any cycle doses, a whole silane, H2, O2, O3 and N2O, that is only among the forms in which it lands from the gas. Atoms count as bonded within 1.22 times the sum of their covalent radii plus 0.1 Å, and hollows of different stacking aren't told apart.", "search": "The learned potential PET-MAD began 18 scans and 40 guesses with the bonds half made, and refined the lowest, which it also tried at 24 other places. Another learned potential climbed from 32 copies of the lowest tops. A second search began from a low pose of MoCp2Cl2* that DFT had relaxed. DFT tried 2 of the lowest paths, and a lower one may exist. Moves between sites and conformers are taken to be faster than the step. One calculator jumped between all these structures, which is the likely cause of any warning on its trajectory's energy.", "known_errors": ["Against 15 barriers of small molecules on Ru, Rh, Ir and NiAl, derived from measurements (three are those of functionals that match molecular beams, one of them RPBE), the mean absolute error was 0.41 eV (46% of the mean size) in rev-vdW-DF2, 0.50 (55%) in r²SCAN+rVV10, 0.35 (39%) in optB88-vdW and 0.16 (18%) in RPBE. On average rev-vdW-DF2 put the 7 from the gas 0.56 eV (77%) too low, the 5 splittings on the surface 0.29 eV (31%) too low and the 3 recombinations 0.28 eV (22%) too high. In rev-vdW-DF2, 29 differences between them of over 0.2 eV (0.87 on average) were 58% off, and 86% had the right sign. So rev-vdW-DF2 missed our pass mark (0.2 eV and 25%, with differences under 50% off and 85% right in sign). RPBE met it. Trends between faces are barely tested. No measured case had a halogen, a precursor or a large ligand, or was on Mo or a silicide.", "In all 26 whole reactions that were checked against tabulated enthalpies (of metal halides, carbonyls and RuO₄), all four methods put the way from the gaseous precursor to the film too far uphill, by a mean 1.6 to 1.9 eV a molecule (47% to 57% of the mean size). Their spread doesn't show this error, and how it's shared among the steps is unknown.", "A random 162 steps were searched again on PET-MAD alone, about three times as hard and from another seed. In rev-vdW-DF2 its top was over 0.1 eV lower (about 14% of a typical barrier) in 24, and that much higher in 11. Only 10 of the lower ones were converged saddles that lead to the products, and those were at most 0.5 eV lower.", "As a test of the program alone, VASP made r²SCAN+rVV10 single points on the same structures for 1099 steps of smaller fragments without spin. Its barriers differed from our DFT code's by a mean 0.004 eV (0.6% of their mean size), and by at most 0.03."], "outcome": "The top is a saddle that was converged on DFT's forces, with a negative curvature along its mode. DFT relaxations from its two sides gave the structures before and after it. Those could stop at 0.05 eV/Å, so either may be a shelf and no true minimum.", "top_above_the_reactants_eV": {"rev-vdW-DF2": 1.34, "r²SCAN+rVV10": 1.37, "optB88-vdW": 1.28, "RPBE": 0.73, "range": "0.64 eV, 54% of their mean size (0.09 eV without RPBE)"}, "reaction_energy_eV": {"rev-vdW-DF2": -2.43, "r²SCAN+rVV10": -2.56, "optB88-vdW": -2.26, "RPBE": -2.06, "range": "0.50 eV, 21% of their mean size (0.30 eV without RPBE)", "signs": "agree"}, "rates": {"about": "By transition-state theory, at kT/h over the highest in free energy of the top and the two sides, with no tunnelling, diffusion or count of equivalent paths. Where two fragments meet, a constant is per site, and is to be multiplied by both coverages. The adsorbate's atoms vibrate harmonically on a rigid slab, with imaginary modes and those under 50 cm⁻¹ raised to that, which understates the entropy of what is loosely bound.", "°C": [200, 300, 400], "forward": {"rev-vdW-DF2_zero_point_change_to_the_top_eV": 0.04, "rev-vdW-DF2_prefactor_over_the_top_at_300_°C_per_s": "1.4e+13", "log10_rate_constant_per_s": {"rev-vdW-DF2": [-1.6, 1.0, 2.8], "r²SCAN+rVV10": [-1.9, 0.7, 2.6], "optB88-vdW": [-0.9, 1.5, 3.3], "RPBE": [4.9, 6.3, 7.4], "range": [6.8, 5.6, 4.8], "range_without_RPBE": [1.0, 0.8, 0.7]}}, "backward": {"rev-vdW-DF2_zero_point_change_to_the_top_eV": 0.09, "rev-vdW-DF2_prefactor_over_the_top_at_300_°C_per_s": "2.8e+13", "log10_rate_constant_per_s": {"rev-vdW-DF2": [-27.7, -20.5, -15.5], "r²SCAN+rVV10": [-29.4, -21.9, -16.7], "optB88-vdW": [-25.2, -18.5, -13.7], "RPBE": [-17.2, -11.9, -8.1], "range": [12.2, 10.0, 8.6], "range_without_RPBE": [4.2, 3.4, 3.0]}}}, "in_rev-vdW-DF2": {"apart": {"MoCp2Cl2*": "Mo to 1 Mo; C to 2 Mo (×2); C to 1 Mo (×3); H to 1 Mo; Cl to 2 Mo; Cl to 1 Mo", "Si*": "Si to 4 Mo", "MoCp2Cl*": "Mo to 4 Mo; C to 2 Mo (×6); C to 1 Mo (×4); Cl to 3 Mo", "SiCl*": "Si to 4 Mo"}, "along_the_path": {"before": {"eV_against_the_top_on_the_structures_mesh": -0.16, "parting_Mo1–Cl22_Å": 2.41, "forming_Cl22–Si24_Å": 3.21, "bonded": "C to 2 Mo (×2); C to 1 Mo (×2); C to 3 Mo; H to 1 Mo; Si to 4 Mo"}, "top": {"eV_against_the_top_on_the_structures_mesh": 0.0, "parting_Mo1–Cl22_Å": 3.57, "forming_Cl22–Si24_Å": 2.15, "bonded": "C to 2 Mo (×2); C to 1 Mo (×2); C to 3 Mo; H to 1 Mo; Si to 4 Mo"}, "after": {"eV_against_the_top_on_the_structures_mesh": -0.02, "parting_Mo1–Cl22_Å": 4.36, "forming_Cl22–Si24_Å": 2.11, "bonded": "C to 2 Mo (×2); C to 1 Mo (×2); C to 3 Mo; H to 1 Mo; Si to 4 Mo"}}, "at_the_top": {"bonds_to_the_slab_Å": {"C2–Mo(s)": [2.34, 2.51], "C4–Mo(s)": [2.38], "C6–Mo(s)": [2.31, 2.59, 2.65], "H7–Mo(s)": [2.09], "C8–Mo(s)": [2.33], "C10–Mo(s)": [2.4, 2.46], "Si24–Mo(s)": [2.45, 2.47, 2.7, 2.9]}, "own_bonds_Å": {"Mo1–C4": 2.21, "C2–C4": 1.5, "Mo1–C6": 2.17, "C4–C6": 1.52, "Mo1–C8": 2.24, "C6–C8": 1.52, "C2–C10": 1.49, "C8–C10": 1.5, "Mo1–C12": 2.35, "Mo1–C14": 2.22, "C12–C14": 1.43, "Mo1–C16": 2.21, "C14–C16": 1.45, "Mo1–C18": 2.28, "C16–C18": 1.44, "Mo1–C20": 2.37, "C12–C20": 1.41, "C18–C20": 1.43, "Mo1–Cl23": 2.39, "Cl22–Si24": 2.15}, "bader_charge_e": -1.37, "bader_charges_e": {"Mo1": 1.37, "C2": -0.27, "C4": -0.29, "C6": -0.48, "C8": -0.33, "C10": -0.28, "C12": -0.1, "C14": -0.14, "C16": -0.14, "C18": -0.14, "C20": -0.11, "Cl22": -0.74, "Cl23": -0.6, "Si24": 0.25}, "work_function_eV": {"clean": 4.84, "with_it": 4.28}, "d_band_centre_of_the_bonded_atoms_when_clean_eV": -0.2, "largest_move_of_a_slab_atom_Å": 0.15, "wavenumbers_cm-1": "36i 28 38 45 51 64 79 92 119 136 138 149 201 211 237 249 300 328 340 358 379 440 471 473 531 543 574 584 669 691 709 742 783 794 799 804 807 816 823 854 869 884 906 908 946 957 986 987 990 1039 1052 1072 1100 1143 1169 1231 1241 1248 1324 1348 1400 1421 2573 2919 2934 3030 3046 3129 3138 3147 3152 3159", "structure_Å": "Mo1 0.00 0.00 4.06; C2 2.37 -0.80 2.14; H3 3.33 -0.83 2.68; C4 1.46 0.36 2.43; H5 1.80 1.41 2.42; C6 0.11 -0.06 1.89; H7 -0.80 0.61 2.00; C8 0.10 -1.50 2.39; H9 -0.79 -2.14 2.35; C10 1.49 -2.00 2.13; H11 1.81 -2.91 2.64; C12 0.34 0.51 6.32; H13 0.04 1.47 6.72; C14 1.56 0.22 5.62; H15 2.40 0.89 5.51; C16 1.49 -1.16 5.19; H17 2.29 -1.71 4.71; C18 0.21 -1.68 5.58; H19 -0.16 -2.69 5.41; C20 -0.48 -0.65 6.29; H21 -1.50 -0.70 6.65; Cl22 -3.49 -0.71 3.83; Cl23 -0.77 2.25 3.79; Si24 -4.24 -0.70 1.82; Mo(s) 2.81 -1.91 0.13; Mo(s) 1.95 0.63 0.12; Mo(s) 0.10 -1.95 0.11; Mo(s) -0.83 0.68 -0.08; Mo(s) -5.37 -1.97 0.03; Mo(s) -6.20 0.62 0.13; Mo(s) -2.66 -1.94 0.01; Mo(s) -3.49 0.72 -0.03"}}, "notes": ["MoCp2Cl2* is taken as it lands from the gas, with no full bond from its Mo to the slab. A form with one may be much lower, and may be the one in which it lands on another face.", "Whatever has over nine atoms other than H is in a wider cell than the rest. Each energy is taken against its own cell's clean slab."], "doubts": ["Some of these results are doubtful; see the notes after them."], "notes_on_the_results": {"doubts": ["MoCp2Cl* has a ring that lies on the slab, and holds its Mo by only one carbon, so it's well on the way to splitting."]}, "run_times": ["a search for a fragment's poses with the learned potential PET-MAD (123 atoms): 696 s on 16 vCPUs (AMD EPYC).", "a search for a step's saddles with the learned potential PET-MAD, 2 runs (124 atoms): 3,037 to 3,066 s each on 16 vCPUs (AMD EPYC, Intel Xeon).", "rev-vdW-DF2 search for a saddle and its ends in our DFT code, with the learned potential PET-MAD choosing the steps, 3 runs (124 atoms): 1,301 to 1,572 s each on 16 vCPUs (AMD EPYC).", "rev-vdW-DF2 relaxation of a slab in our DFT code (100 atoms): 112 s on 16 vCPUs (AMD EPYC).", "rev-vdW-DF2 single point on a slab in our DFT code, with a search for lower electronic states, 2 runs (100 atoms): 46 to 698 s each on 16 vCPUs (AMD EPYC).", "r²SCAN+rVV10 single point on a slab in our DFT code, with a search for lower electronic states, 2 runs (100 to 124 atoms): 342 to 567 s each on 16 vCPUs (AMD EPYC, Intel Xeon).", "optB88-vdW single point on a slab in our DFT code, with a search for lower electronic states, 2 runs (100 to 124 atoms): 82 to 278 s each on 16 vCPUs (AMD EPYC, Intel Xeon).", "RPBE single point on a slab in our DFT code, with a search for lower electronic states, 2 runs (100 to 124 atoms): 78 to 157 s each on 16 vCPUs (AMD EPYC).", "searches for saddles and their ends with a learned potential, and not DFT (124 atoms): 10 s on one shared H100.", "a run of our DFT code that needed more memory (124 atoms): 640 s on 16 vCPUs (Intel Xeon).", "rev-vdW-DF2 single point on a slab in our DFT code, with a search for lower electronic states (124 atoms): 377 s on 32 vCPUs (Intel Xeon).", "rev-vdW-DF2 force constants of an adsorbate by finite differences in our DFT code, 4 runs (124 atoms): 1,545 to 3,855 s each on 16 vCPUs (AMD EPYC, Intel Xeon)."]}